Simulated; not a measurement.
{"formula": "TlCu3Te3", "space_group": "R-3", "property": "orbital make-up of the electronic states", "method": {"name": "r²SCAN+rVV10, with Löwdin's projections of the states", "program": "our DFT code", "known_error": "In our tests on 61 crystals, our DFT code and VASP agreed within 0.05 eV on a centre and 1 point on a share nine times in ten, but another choice of orbitals often changes a share by 10 to 60% of itself, and typically moves a centre by 0.1 eV, or by 0.3 for an early metal's d and 0.7 for a metal's p."}, "notes": ["Our DFT code projects the states on free atoms' orbitals, made orthogonal by Löwdin's method, and our own script averages over energy, so counts and shares are approximate.", "A shell's centre is the mean energy of the middle 80% of its filled states, over all its element's atoms, and its marks are the means around their 10% and 90% points. Its count includes its share of the bonds, so a formally empty shell has one too.", "Energies are from the Fermi level, and states are counted down to −12 eV, or −17 for Tl 6s, Tl 6p, Te 5s and Te 5p. A shell may have gaps between its marks, so its centre is a mean and needn't be a level. Weight in a distant band can pull a mark far out, and the centre too.", "Densities of states are of both spins, and are converged to about 5%, except beside narrow peaks and in dips. Those at the Fermi level are averaged over about 0.1 eV, so beside a steep edge they take in its tail.", "The rest of the states lies in shells that aren't named, such as most elements' outer s, or in no orbital, as between the atoms. Most metals' empty p shells aren't projected on, so their neighbours' counts and shares take in part of that weight.", "These states are calculated without spin–orbit coupling, which would split Te 5p and Tl 6p."], "structure": {"cell": {"a": 7.067, "c": 24.858}, "sites": [["Tl", "6c", 0, 0, 0.164], ["Cu", "18f", 0.0067, 0.3256, 0.9701], ["Te", "18f", 0.0069, 0.3456, 0.0735]], "relaxed_in": "r²SCAN+rVV10", "starting_structure": "a calculated one from the Alexandria database"}, "values": {"filled_shells": {"Tl 6s": {"electrons_per_atom": 1.8, "centre_eV": -5.35, "lower_mark_eV": -7.1, "upper_mark_eV": -2.1}, "Tl 6p": {"electrons_per_atom": 1.2, "centre_eV": null, "lower_mark_eV": null, "upper_mark_eV": -0.8}, "Cu 3d": {"electrons_per_atom": 9.7, "centre_eV": -2.77, "lower_mark_eV": -3.9, "upper_mark_eV": -1.5}, "Te 5s": {"electrons_per_atom": 1.8, "centre_eV": -11.55, "lower_mark_eV": -12.3, "upper_mark_eV": -7.1}, "Te 5p": {"electrons_per_atom": 4.5, "centre_eV": -3.06, "lower_mark_eV": -5.5, "upper_mark_eV": -0.5}}, "states_at_the_fermi_level_per_eV_per_atom": 0.63, "mean_states_per_eV_per_atom_in_ranges_from_the_fermi_level": {"−1.5 to 0 eV": 0.67, "−0.3 to 0 eV": 0.64, "0 to 0.3 eV": 0.5, "0 to 1.5 eV": 0.19}, "shares_at_the_fermi_level_percent": {"Te 5p": 64, "Cu 3d": 26, "Tl 6p": 3, "Tl 6s": 3, "Te 5s": 1, "the rest": 4}, "states_at_the_fermi_level_per_eV_per_atom_of_its_element": {"Tl 6s": 0.12, "Tl 6p": 0.13, "Cu 3d": 0.39, "Te 5s": 0.01, "Te 5p": 0.94}}, "ground_state": {"method": "r²SCAN+rVV10", "program": "our DFT code", "energy_above_hull_meV_per_atom": 41, "magnetic_order": "none"}, "notes_on_the_results": {"notes": ["Part of Tl 6p lies far down, among the s bands, which pull its lower mark down to −11.8 eV, and can pull its centre too, which comes out at −4.85 eV, so neither is given as a value.", "Within 1.5 eV of the Fermi level the density of states, per eV and atom and averaged over about 0.1 eV, is highest (0.88) at −1.25 eV. Unaveraged, it is under 0.002, as in a gap or a very light band, from about +0.88 to +1.43 eV."]}, "run_times": {"this_property": ["Our DFT code, r²SCAN+rVV10 single point with density of states (14 atoms, 6×6×6 k-mesh, 11×11×11 k-mesh for the density of states): 92 s on 16 vCPUs (Intel Xeon)."]}}